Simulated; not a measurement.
{"compound": "Y(C5Me5)2(C6H8N)", "formula": "C26H38NY", "g_per_mol": 453.5, "ligands_with_charges_guessed_from_their_bond_lengths": {"C5Me5": "Cc1c(C)c(C)[c-](C)c1C, bound by 5 C", "C6H8N": "Cc1ccc(C)[n-]1, bound by 1 C and 1 N"}, "crystal": "The start is a measured structure (at 100 K, Delano et al., 2024, doi:10.1039/d4sc03786c; COD 1572199). As it's used here, it's in P2_1/c and is made of molecules, with 4 C26H38NY in a primitive cell.", "method": "Plane-wave PAW DFT in VASP 6.6.1, at 520 eV, without spin–orbit coupling. rev-vdW-DF2 relaxed the crystal, with its cell and in its starting symmetry unless a mode at Γ proved clearly unstable, and the free molecule. r²SCAN-D4, r²SCAN+rVV10 and, in all but the dearest crystals, PBE0-D4 are single points on those structures. The compound is taken to stay this crystal and to evaporate whole: melting, other crystal forms, the loss of a ligand and decomposition weren't calculated, so a value doesn't show that it can be sublimed. Each molecule is in a cube that keeps it over 9 Å from its images, with a dipole correction. The crystal's k-mesh is 2×1×1 for its energies, in a primitive cell of 9.2×15.2×16.3 Å, and repeats over at least 10.5 Å for its relaxation. PBE0's exact exchange is cut off at 7 Å in both phases. No larger or smaller molecule was tried in the vapour. Its vibrations weren't calculated, so it has no vapour pressure, and the crystal's stability is untested.", "known_errors": ["In a check against measurements, rev-vdW-DF2 met our marks for enthalpies and temperatures, but missed our mark for changes between like compounds. They're mostly halides, carbonyls, cyclopentadienyls and β-diketonates, with no amide or alkoxide. Some vibrations, single points and gases' shapes were redone after its first scores.", "On 69 measured crystals the enthalpy's mean error was 13% in rev-vdW-DF2, 13% in r²SCAN-D4, 19% in r²SCAN+rVV10 and 11% in PBE0-D4, with biases of +8%, +3%, +17% and +3%. Part of that is the measurements', as two of one compound differ by 13% on average, in the 39 that have several. In rev-vdW-DF2 the change between 92 like pairs was off by 14 kJ/mol (81% of its mean size), with the right sign in 40 of the 53 changes of 10 kJ/mol or more.", "On 29, the kelvins at which a measured pressure is reached were off by 8%, 12%, 8% and 12%, in that order of methods, and the pressures by a mean 1.0, 1.6, 1.0 and 1.7 powers of ten. For the 16 metal-organics, hypothetical packings included, log10 of the calculated pressure over the measured one averaged +1.2, +1.9, +0.1 and +2.4, and 9 M(acac)3's entropies of sublimation were 12 to 20% too high, which r²SCAN+rVV10's high enthalpies offset.", "Hypothetical packings were off by 24% in 25 enthalpies and 15% in 6 temperatures, in rev-vdW-DF2. The worst temperature, ZrBr4's, was off by -44%.", "A second DFT program, our DFT code, repeated 44 early crystals' static energies on the same structures. It differed by a mean 1.5% in r²SCAN+rVV10, but was always lower in rev-vdW-DF2: by 4 to 7% for compounds with carbon, and by up to 18% for halides.", "In small crystals, 680 eV (six tested) or finer grids (five) moved the static energies by 0.6% at most. Another 3 Å on the least vacuum and the mesh's least repeat (eleven) moved them by up to 0.3%, or 2% in SbI3. A larger cell for the vibrations moved six crystals' entropies by up to 1.6%, and their lowest optical modes by up to 7%, but in 39 whose first cell had forces of over 0.04 eV/Å it moved the entropy by up to 6%, and in 17 of those a low mode by 10 to 58%. ", "For a random 30 early molecules of over 35 atoms, a longer search of the gas's shapes, from another seed, gained at most 0.6 kJ/mol (0.3% of the static energy). "], "spin": {"net_unpaired_electrons": "0", "about": "The lowest that was found in r²SCAN, for the molecule in its starting shape. It's held in both phases, with the crystal's molecules parallel.", "others_in_kJ_per_mol_above_it": {"2": 264}}, "sublimation": [{"change": "Y(C5Me5)2(C6H8N), crystal → Y(C5Me5)2(C6H8N), gas", "static_energy_kJ_per_mol": {"rev-vdW-DF2": 151.6, "r²SCAN-D4": 132.7, "r²SCAN+rVV10": 157.3, "PBE0-D4": 124.4, "range": "32.9 kJ/mol, 23% of their mean size"}, "enthalpy_at_298_K_kJ_per_mol_guessed_as_2RT_less": {"rev-vdW-DF2": 146.6, "r²SCAN-D4": 127.7, "r²SCAN+rVV10": 152.3, "PBE0-D4": 119.4, "range": "32.9 kJ/mol, 24% of their mean size"}}], "parts_of_the_first_static_energy_kJ_per_mol": {"parting_the_rigid_molecules_in_rev-vdW-DF2": 157.9, "their_relaxing_in_the_gas_in_rev-vdW-DF2": -6.3, "the_D4_term_of_r²SCAN-D4": 90.7, "the_D4_term_of_PBE0-D4": 144.2}, "in_rev-vdW-DF2": {"mean_bonds_Å": {"measured": {"Y–N": 2.289, "Y–C": 2.665}, "relaxed_crystal": {"Y–N": 2.293, "Y–C": 2.66}, "gas": {"Y–N": 2.28, "Y–C": 2.665}}, "crystal": {"density_g_per_cm3": 1.334, "short_contacts_between_molecules_Å": {"C···H": 2.52, "H···H": 2.15, "C···C": 3.42}, "space_group": "P2_1/c", "hall_symbol": "-P 2ybc", "cell_Å_and_degrees": [9.229, 15.19, 16.281, 90.0, 98.44, 90.0], "fractional_sites": "Y 0.7485 0.4101 0.2476; N 0.5636 0.3820 0.3239; C 0.4357 0.3521 0.4292; C 0.4705 0.4166 0.3741; C 0.5132 0.2747 0.4133; C 0.4216 0.5107 0.3668; C 0.1337 0.3649 0.2558; C 0.0464 0.5692 0.2213; C 0.0040 0.3088 0.4182; C 0.8194 0.6226 0.3408; C 0.8055 0.4630 0.4692; C 0.7500 0.2359 0.0958; C 0.4313 0.2999 0.1334; C 0.9244 0.4010 0.0541; C 0.4323 0.5110 0.1303; C 0.7286 0.5747 0.0780; C 0.0318 0.4196 0.2989; C 0.9850 0.5077 0.2795; C 0.9685 0.3922 0.3698; C 0.8898 0.5337 0.3373; C 0.8815 0.4628 0.3940; C 0.6985 0.3289 0.1034; C 0.5581 0.3576 0.1201; C 0.7821 0.4048 0.0883; C 0.5575 0.4516 0.1181; C 0.6952 0.4810 0.0980; C 0.5908 0.2951 0.3486; C 0.6838 0.2349 0.3054; H 0.3612 0.3598 0.4748; H 0.5136 0.2116 0.4451; H 0.4623 0.5428 0.3138; H 0.3009 0.5160 0.3569; H 0.4615 0.5489 0.4233; H 0.0870 0.2998 0.2366; H 0.1596 0.3977 0.1995; H 0.2382 0.3525 0.2968; H 0.0817 0.5352 0.1679; H 0.9679 0.6208 0.1970; H 0.1442 0.6029 0.2544; H 0.9072 0.2801 0.4405; H 0.0521 0.2586 0.3815; H 0.0857 0.3218 0.4737; H 0.7850 0.6510 0.2786; H 0.7216 0.6195 0.3722; H 0.8949 0.6709 0.3756; H 0.7392 0.5228 0.4722; H 0.7313 0.4064 0.4704; H 0.8859 0.4611 0.5267; H 0.8590 0.2238 0.1324; H 0.6737 0.1876 0.1159; H 0.7587 0.2200 0.0307; H 0.4518 0.2312 0.1170; H 0.4081 0.3013 0.1980; H 0.3299 0.3207 0.0933; H 0.9889 0.4617 0.0656; H 0.9938 0.3456 0.0798; H 0.9041 0.3912 0.9859; H 0.3549 0.4782 0.1658; H 0.4711 0.5715 0.1640; H 0.3709 0.5326 0.0700; H 0.7129 0.6215 0.1279; H 0.8415 0.5824 0.0649; H 0.6541 0.5970 0.0225; H 0.6298 0.2113 0.2443; H 0.7938 0.2615 0.2963; H 0.7139 0.1766 0.3444"}, "gas": {"Y(C5Me5)2(C6H8N)": {"search": "The learned potential OrbMol-v2 relaxed 32 shaken starts, with any groups turned, and no other isomer tried. DFT relaxed the shape that it has in the crystal's start, and the potential's lowest. They ended within 0.3 kJ/mol. One ring was then turned halfway to its next atom and it was relaxed again, which gained under 0.3 kJ/mol, if anything.", "ligand_atoms_at_bonding_distance": "Y has 11 C and 1 N", "dipole_D": 3.45, "structure_Å": "Y -0.138 -0.114 -0.085; N 0.273 1.836 1.022; C 0.841 3.217 2.725; C 1.250 2.673 1.510; C -0.441 2.680 3.013; C 2.534 2.896 0.775; C -1.326 -3.483 0.805; C 1.231 -3.462 -1.125; C -0.654 -1.573 3.273; C 3.289 -1.322 -0.027; C 2.146 -0.242 2.781; C -3.525 -0.058 -1.495; C -1.956 2.791 -1.371; C -1.636 -2.129 -2.865; C 0.934 2.333 -2.526; C 1.182 -0.663 -3.502; C -0.137 -2.570 0.908; C 0.972 -2.520 0.012; C 0.149 -1.704 2.011; C 1.929 -1.598 0.549; C 1.428 -1.112 1.795; C -2.088 0.207 -1.843; C -1.404 1.462 -1.798; C -1.210 -0.759 -2.426; C -0.094 1.261 -2.320; C 0.029 -0.107 -2.718; C -0.764 1.840 1.951; C -2.049 1.104 1.712; H 1.409 3.917 3.336; H -1.073 2.898 3.873; H 2.935 1.958 0.355; H 2.422 3.602 -0.066; H 3.297 3.310 1.452; H -2.262 -2.994 1.127; H -1.478 -3.843 -0.223; H -1.203 -4.375 1.445; H 0.304 -3.834 -1.582; H 1.841 -3.006 -1.918; H 1.788 -4.347 -0.766; H -0.620 -0.548 3.676; H -1.709 -1.850 3.127; H -0.254 -2.241 4.057; H 3.291 -1.365 -1.128; H 3.669 -0.331 0.269; H 4.031 -2.064 0.321; H 2.986 0.296 2.320; H 1.482 0.512 3.230; H 2.562 -0.853 3.603; H -3.660 -1.019 -0.970; H -3.951 0.730 -0.856; H -4.151 -0.108 -2.405; H -3.002 2.712 -1.042; H -1.373 3.238 -0.547; H -1.938 3.506 -2.211; H -0.782 -2.753 -3.157; H -2.196 -2.670 -2.085; H -2.304 -2.063 -3.743; H 0.803 3.157 -1.810; H 1.963 1.953 -2.414; H 0.863 2.762 -3.543; H 2.160 -0.397 -3.067; H 1.139 -1.758 -3.578; H 1.180 -0.265 -4.533; H -2.658 1.533 0.900; H -1.951 0.002 1.508; H -2.657 1.120 2.628"}}}, "run_times": ["r²SCAN single point on a molecule, to choose its spin, in VASP, 2 runs (66 atoms): 93 to 227 s each on 16 vCPUs (AMD EPYC).", "rev-vdW-DF2 relaxation of a crystal and its cell in VASP (264 atoms): 3,759 s on 32 vCPUs (Intel Xeon).", "single points on a crystal, up to r²SCAN+rVV10, in VASP (264 atoms): 626 s on 32 vCPUs (AMD EPYC).", "single points on a crystal, up to PBE0, in VASP (264 atoms): 2,449 s on 32 vCPUs (AMD EPYC).", "rev-vdW-DF2 single point on a molecule in its crystal's shape, in VASP (66 atoms): 190 s on 16 vCPUs (AMD EPYC).", "a search of a molecule's shapes, with the learned potential OrbMol-v2 (66 atoms): 368 s on 8 vCPUs (Intel Xeon).", "rev-vdW-DF2 relaxation of a molecule in VASP, 3 runs (66 atoms): 1,056 to 3,861 s each on 16 vCPUs (AMD EPYC).", "single points on a molecule, up to r²SCAN+rVV10, in VASP (66 atoms): 702 s on 16 vCPUs (AMD EPYC).", "single points on a molecule, up to PBE0, in VASP (66 atoms): 598 s on 16 vCPUs (Intel Xeon)."]}